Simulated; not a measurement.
{"formula": "GaF3", "space_group": "Im-3", "property": "orbital make-up of the electronic states", "method": {"name": "r²SCAN, with Löwdin's projections of the states", "program": "our DFT code", "known_error": "In our tests on 61 crystals, our DFT code and VASP agreed within 0.05 eV on a centre and 1 point on a share nine times in ten, but another choice of orbitals often changes a share by 10 to 60% of itself, and typically moves a centre by 0.1 eV, or by 0.3 for an early metal's d and 0.7 for a metal's p."}, "notes": ["Our DFT code projects the states on free atoms' orbitals, made orthogonal by Löwdin's method, and our own script averages over energy, so counts and shares are approximate.", "A shell's centre is the mean energy of the middle 80% of its filled states, over all its element's atoms, and its marks are the means around their 10% and 90% points. Its count includes its share of the bonds, so a formally empty shell has one too.", "What a shell has below the lowest energy that is counted, as in the 2s bands of N, O and F, is left out, so its count can be short.", "Energies are from the valence-band top, and states are counted down to −12 eV, or −17 for Ga 4s. A shell may have gaps between its marks, so its centre is a mean and needn't be a level. Weight in a distant band can pull a mark far out, and the centre too.", "The shares of the highest filled and the lowest empty state are means over any states that are degenerate with them. Those within 0.3 eV can differ, since a flatter band nearby can outweigh that state.", "The rest of the states lies in shells that aren't named, such as most elements' outer s, or in no orbital, as between the atoms.", "The remaining notes are on the crystal's structure and ground state.", "The gap of a halide in r²SCAN is typically 25 to 35% too narrow, by our tests."], "structure": {"cell": {"a": 7.297}, "sites": [["Ga", "8c", 0.25, 0.25, 0.25], ["F", "24g", 0, 0.1998, 0.2927]], "relaxed_in": "r²SCAN", "starting_structure": "a calculated one from the Open Quantum Materials Database"}, "values": {"filled_shells": {"Ga 4s": {"electrons_per_atom": 0.4, "centre_eV": -5.24, "lower_mark_eV": -6.3, "upper_mark_eV": -3.4}, "Ga 4p": {"electrons_per_atom": 0.6, "centre_eV": -2.93, "lower_mark_eV": -4.6, "upper_mark_eV": -1.5}, "F 2p": {"electrons_per_atom": 5.6, "centre_eV": -1.36, "lower_mark_eV": -4.3, "upper_mark_eV": -0.2}}, "shares_within_0.3_eV_of_the_valence_band_top_percent": {"F 2p": 99, "the rest": 1}, "shares_within_0.3_eV_of_the_conduction_band_bottom_percent": {"Ga 4s": 72, "F 2p": 7, "Ga 4p": 3, "the rest": 18}, "shares_of_the_highest_filled_state_percent": {"F 2p": 99, "the rest": 1}, "shares_of_the_lowest_empty_state_percent": {"Ga 4s": 76, "F 2p": 6, "the rest": 18}}, "ground_state": {"method": "r²SCAN", "program": "our DFT code", "energy_above_hull_meV_per_atom": 9, "magnetic_order": "none"}, "notes_on_the_results": {"notes": ["The remaining notes are on the crystal's structure and ground state.", "The crystal lies 9 meV per atom above another structure of this formula, a measured one (COD 8100893) in space group R-3c."]}, "run_times": {"this_property": ["Our DFT code, r²SCAN single point with density of states (16 atoms, 5×5×5 k-mesh, 11×11×11 k-mesh for the density of states): 10 s on 16 vCPUs (AMD EPYC)."]}}